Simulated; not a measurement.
{"formula": "SrC8", "space_group": "Fddd", "property": "electric field gradients and quadrupole couplings", "method": {"name": "r²SCAN", "program": "dft", "known_error": "In our tests on 74 crystals, 83 quadrupole couplings of various elements lay typically 10% from the measured ones, and within 25% four times in five, though small ones can be far off."}, "notes": ["The gradients are for atoms at rest. Vzz is the tensor's principal value of largest size. A coupling is the size of eQVzz/h, for the isotope's tabulated quadrupole moment Q (Stone, IAEA, INDC(NDS)-0833, 2021). A site's number counts its element's sites in the structure's order."], "caution": "Some of these results are doubtful; see the notes after them.", "structure": {"origin_choice": 2, "cell": {"a": 4.975, "b": 8.622, "c": 19.15}, "sites": [["Sr", "8a", 0.125, 0.125, 0.125], ["C", "32h", 0.1243, 0.2914, 0.7474], ["C", "32h", 0.1244, 0.2918, 1]], "relaxed_in": "r²SCAN", "starting_structure": "a calculated one from the Open Quantum Materials Database"}, "values": {"sites": {"Sr": {"Vzz_1e21_V_per_m2": -11.3, "asymmetry": 0.07, "Vzz_axis": "along c", "isotope": "87Sr", "quadrupole_coupling_size_MHz": 83.4, "highest_NQR_line_MHz": 13.9}, "C1": {"Vzz_1e21_V_per_m2": 1.19, "asymmetry": 0.11}, "C2": {"Vzz_1e21_V_per_m2": 0.51, "asymmetry": 0.27}}}, "ground_state": {"method": "r²SCAN", "program": "dft", "energy_above_hull_meV_per_atom": 2, "magnetic_order": "none"}, "notes_on_the_results": {"notes": ["At C1 and C2, a coarser mesh of k-points may change the gradient by up to a quarter, or by 0.04 × 10²¹ V/m² where it is small."]}, "run_times": {"this_property": ["r²SCAN single point with electric field gradients, 2 runs (18 atoms): 7 s (480 k-points) and 11 s (960 k-points) on 16 vCPUs."]}}